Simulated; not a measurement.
{"formula": "C16H16HgN2O8S2", "space_group": "P-1", "property": "effective masses", "method": {"name": "r²SCAN+rVV10 without spin–orbit coupling or phonons, as the bare bands' conductivity masses, averaged over each edge's carriers at 300 K", "program": "The DFT code and BoltzTraP2 26.3.1"}, "notes": ["A carrier's mass is the harmonic mean over directions.", "The distance to the next band is the least at one k-point, among the states within 0.1 eV of the edge.", "A density-of-states mass gives the effective density of states at 300 K, and can lie under the conductivity mass where a band isn't parabolic.", "Spin–orbit coupling on its heavy atoms can change the masses markedly.", "Values are capped at 50 mₑ. A heavier mass is only rough, and the interpolation's noise can make it far too light.", "Coordinates of k are in the reciprocal axes of the conventional cell.", "The remaining notes are on the crystal's structure and ground state.", "In a crystal of molecules, the gap in r²SCAN+rVV10 was typically 35 to 45% narrower than by G₀W₀ in our tests."], "caution": "Some of these results are doubtful; see the notes after them.", "structure": {"cell": {"a": 7.587, "b": 8.183, "c": 7.906, "alpha": 78.08, "beta": 70.83, "gamma": 85.08}, "sites": [["N", "2i", 0.0692, 0.8266, 0.6736], ["H", "2i", 0.0467, 0.4018, 0.8422], ["H", "2i", 0.0638, 0.3186, 0.6435], ["H", "2i", 0.0961, 0.5152, 0.2972], ["H", "2i", 0.2199, 0.4579, 0.0265], ["H", "2i", 0.2983, 0.1864, 0.4573], ["H", "2i", 0.3203, 0.4893, 0.4677], ["H", "2i", 0.394, 0.9561, 0.3412], ["H", "2i", 0.4323, 0.3401, 0.7754], ["Hg", "1a", 0, 0, 0], ["C", "2i", 0.0284, 0.627, 0.2437], ["C", "2i", 0.3216, 0.5386, 0.9198], ["C", "2i", 0.335, 0.7052, 0.9267], ["C", "2i", 0.4033, 0.2665, 0.3533], ["C", "2i", 0.4162, 0.4329, 0.3592], ["C", "2i", 0.4448, 0.471, 0.7766], ["C", "2i", 0.4724, 0.8054, 0.7873], ["C", "2i", 0.4878, 0.9843, 0.7735], ["O", "2i", 0.0511, 0.2298, 0.1758], ["O", "2i", 0.121, 0.7444, 0.5501], ["O", "2i", 0.137, 0.9683, 0.6516], ["O", "2i", 0.3785, 0.0676, 0.8764], ["S", "2i", 0.196, 0.7874, 0.1201]], "relaxed_in": "r²SCAN+rVV10", "starting_structure": "a measured one from the Crystallography Open Database"}, "values": {"electron_mass_mₑ": 3.1, "electron_masses_by_direction_mₑ": {"at 18° from [1−1−1]": 1.9, "at 12° from [101]": 3.2, "at 13° from [11−1]": 7.6}, "electron_density_of_states_mass_mₑ": 4.3, "effective_density_of_conduction_states_at_300_K_per_cm3": 2.2e+20, "conduction_bottom_at": "near k = (0.02, −0.27, 0.18)", "distance_to_the_next_conduction_band_eV": 0.09, "hole_mass_mₑ": 30, "hole_masses_by_direction_mₑ": {"at 21° from c": 18, "at 17° from [11−1]": 28, "at 24° from [1−10]": "over 50"}, "hole_density_of_states_mass_mₑ": 12, "effective_density_of_valence_states_at_300_K_per_cm3": 9.8e+20, "valence_top_at": "zone-boundary point k = (0.5, 0.5, 0.5)", "distance_to_the_next_valence_band_eV": 0.1}, "ground_state": {"method": "r²SCAN+rVV10", "program": "dft", "energy_above_hull_meV_per_atom": 429, "magnetic_order": "none"}, "notes_on_the_results": {"notes": ["Holes, whose edge lies at the zone-boundary point k = (0.5, 0.5, 0.5): 17.5 mₑ at 21° from c, 27.5 at 17° from [11−1] and 180 at 24° from [1−10], with a harmonic mean of 30.2. Their density-of-states mass, with all bands and valleys, is 11.5 mₑ. At the edge's own wavevector, the next band lies 0.19 eV lower. Among the states within 0.1 eV of the edge, that vertical distance falls to about 0.10 eV.", "HSE06 puts the valence top at zone-boundary point k = (0, 0.5, 0), so the holes' masses may differ from these.", "The remaining notes are on the crystal's structure and ground state.", "Its volume ends 6% smaller than in the measured structure from which it began. The calculation leaves out thermal and zero-point expansion."], "on_the_method": {"known_error": "We have no test on crystals of molecules or on bands as narrow as its electrons' and holes', whose masses depend strongly on the functional, and whose real carriers often hop as small polarons."}}, "run_times": {"this_property": ["r²SCAN+rVV10 single point with band energies, 6 runs (45 atoms, 3×3×3 k-mesh): from 9 s (bands at 1 k-point) to 50 s (bands at 320 k-points) on 16 vCPUs (Intel Xeon), summing to 3.3 min.", "BoltzTraP2, band interpolation and Boltzmann transport (45 atoms, 5 bands, 605 irreducible k-points): 8 s on 4 vCPUs (AMD EPYC).", "Together these used 53 vCPU-minutes."]}}